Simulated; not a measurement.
{"formula": "C6H4N2O7U", "space_group": "C2", "property": "effective masses", "method": {"name": "r²SCAN+rVV10 without spin–orbit coupling or phonons, as the bare bands' conductivity masses, averaged over each edge's carriers at 300 K", "program": "The DFT code and BoltzTraP2 26.3.1"}, "notes": ["A carrier's mass is the harmonic mean over directions.", "The distance to the next band is the least at one k-point, among the states within 0.1 eV of the edge.", "A density-of-states mass gives the effective density of states at 300 K, and can lie under the conductivity mass where a band isn't parabolic.", "Values are capped at 50 mₑ. A heavier mass is only rough, and the interpolation's noise can make it far too light.", "In reality an actinide's 5f bands are much changed by spin–orbit coupling and by correlation, which are left out, so the figures for any edge that is made of them are only a rough guide.", "Coordinates of k are in the reciprocal axes of the conventional cell.", "The remaining notes are on the crystal's structure and ground state.", "Another structure of this formula may hold other molecules, as an isomer does, and then isn't a form of the same compound.", "Where empty 5f levels set the gap, that in r²SCAN+rVV10 can be far narrower than a hybrid functional's, and we haven't tested it against measurement.", "With spin–orbit coupling a gap in r²SCAN+rVV10 is usually too narrow, so it needn't be nearer the real one than the gap without."], "caution": "Some of these results are doubtful; see the notes after them.", "structure": {"cell": {"a": 9.095, "b": 11.585, "c": 9.787, "beta": 102.59}, "sites": [["U", "4c", 0.2278, -0.001, 0.3372], ["C", "4c", 0.1699, 0.7157, 0.8358], ["C", "4c", 0.1817, 0.7729, 0.5308], ["C", "4c", 0.2016, 0.5405, 0.2881], ["C", "4c", 0.2077, 0.5151, 0.1501], ["C", "4c", 0.2172, 0.8311, 0.7866], ["C", "4c", 0.223, 0.8565, 0.6487], ["O", "4c", 0.0433, 0.0453, 0.342], ["O", "4c", 0.0507, 0.7121, 0.8764], ["O", "4c", 0.0873, 0.4499, 0.66], ["O", "4c", 0.1392, 0.8881, 0.1297], ["O", "4c", 0.1626, 0.8134, 0.409], ["O", "4c", 0.1646, 0.6681, 0.5555], ["O", "4c", 0.2384, 0.1321, 0.1609], ["N", "4c", 0.2407, 0.4623, 0.3885], ["N", "4c", 0.2474, 0.9125, 0.8859], ["H", "4c", 0.0683, 0.8223, 0.1229], ["H", "4c", 0.1809, 0.8928, 0.0443], ["H", "4c", 0.1672, 0.6249, 0.3166], ["H", "4c", 0.1774, 0.5794, 0.0682]], "relaxed_in": "r²SCAN+rVV10", "starting_structure": "a measured one from the Crystallography Open Database"}, "values": {"electron_mass_mₑ": "over 50", "electron_masses_by_direction_mₑ": {"along b": 37, "at 2° from a": "over 50", "at 2° from the normal to the ab plane": "over 50"}, "electron_density_of_states_mass_mₑ": 23, "effective_density_of_conduction_states_at_300_K_per_cm3": 2.9e+21, "conduction_bottom_at": "zone-boundary point k = (0, 1, 0)", "distance_to_the_next_conduction_band_eV": 0.0, "hole_mass_mₑ": 15, "hole_masses_by_direction_mₑ": {"at 18° from c": 9.3, "along b": 16, "at 18° from the normal to the bc plane": 39}, "hole_density_of_states_mass_mₑ": 15, "effective_density_of_valence_states_at_300_K_per_cm3": 1.5e+21, "valence_top_at": "zone-boundary point k = (0, 0, 0.5)", "distance_to_the_next_valence_band_eV": 0.01}, "ground_state": {"method": "r²SCAN+rVV10", "program": "dft", "energy_above_hull_meV_per_atom": 192, "magnetic_order": "none"}, "notes_on_the_results": {"notes": ["Electrons, whose edge lies at the zone-boundary point k = (0, 1, 0): 36.6 mₑ along b, 340 at 2° from a and 2100 at 2° from the normal to the ab plane, with a harmonic mean of 98. Their density-of-states mass, with all bands and valleys, is 23.5 mₑ. At the edge's own wavevector, the next band lies 0.05 eV higher. Among the states within 0.1 eV of the edge, that vertical distance falls to zero.", "HSE06 puts the conduction bottom at zone-boundary point k = (0, 1, 0.5), so the electrons' masses may differ from these.", "HSE06 puts the valence top at zone-boundary point k = (0, 1, 0.5), so the holes' masses may differ from these.", "The remaining notes are on the crystal's structure and ground state.", "Another structure of this formula, a measured one (COD 4503522) in space group P2_12_12_1, lies 25 meV per atom below the crystal."], "on_the_method": {"known_error": "We have no test on bands as narrow as its electrons' and holes', whose masses depend strongly on the functional, and whose real carriers often hop as small polarons."}}, "run_times": {"this_property": ["r²SCAN+rVV10 single point with band energies, 6 runs (40 atoms, 18 k-points): from 30 s (bands at 9 k-points) to 2.8 min (bands at 320 k-points) on 16 vCPUs (AMD EPYC), summing to 9.7 min.", "BoltzTraP2, band interpolation and Boltzmann transport (40 atoms, 13 bands, 256 irreducible k-points): 7 s on 4 vCPUs (AMD EPYC).", "Together these used 2.6 vCPU-hours."]}}